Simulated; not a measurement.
{"formula": "Ti3ReRh2", "space_group": "P4/mmm", "property": "relaxed structure and formation energy", "method": {"name": "r²SCAN", "program": "our DFT code", "known_error": "On alloys and other crystals with few anions or none in our tests, it missed measured formation enthalpies by 0.05 eV per atom and volumes by 1.5% on average. Its competing phases and elements may have used any of our builds. Put on one zero, their energies agreed within 0.13 meV per atom in nine of ten, but about one magnetic run in fifty ended in another state."}, "notes": ["A learned potential took the relaxation's first steps, and DFT finished it. No distortion of lower symmetry was looked for, except any that an order of spins or orbitals brings, so the crystal may be unstable against one.", "The values with spin–orbit coupling rest on a further run, with no atom moved. All the others leave it out. In our tests on six compounds, our DFT code and VASP differed by 0.01 eV per atom on average in the coupling's effect on the formation energy.", "The hull is built from a list of measured and predicted phases of these elements, in the same method. Most of those were relaxed by a learned potential and then loosely by DFT, which in a few left the potential's cell as it was.", "In our tests the cohesive energies of 22 transition metals missed by 0.4 eV per atom on average, and a compound carries its elements' errors in proportion.", "The states at the Fermi level are averaged over about 0.1 eV.", "A label such as Ti1 counts that element's sites, in the structure's order.", "The formation energy is relative to ω-Ti (lower in r²SCAN than its usual form), hcp Re and fcc Rh.", "Our list of phases has no other structure of this formula, so none was compared."], "structure": {"cell": {"a": 3.112, "c": 9.176}, "sites": [["Ti", "1a", 0, 0, 0], ["Ti", "2g", 0, 0, 0.3381], ["Re", "1d", 0.5, 0.5, 0.5], ["Rh", "2h", 0.5, 0.5, 0.1618]], "relaxed_in": "r²SCAN", "before_relaxation": {"source": "a calculated one from the Alexandria database", "space_group": "P4/mmm", "cell": {"a": 3.131, "c": 9.211}, "sites": [["Ti", "1a", 0, 0, 0], ["Ti", "2g", 0, 0, 0.3381], ["Re", "1d", 0.5, 0.5, 0.5], ["Rh", "2h", 0.5, 0.5, 0.162]]}}, "values": {"formation_energy_eV_per_atom": -0.767, "energy_above_hull_meV_per_atom": 6, "cohesive_energy_eV_per_atom": 6.18, "band_gap_eV": 0.0, "states_at_fermi_level_per_eV_per_atom": 0.58, "unenhanced_sommerfeld_coefficient_mJ_per_K2_per_mol_of_atoms": 1.37, "density_g_per_cm3": 10.01, "volume_Å3_per_atom": 14.81, "magnetic_order": "none", "formation_energy_with_spin_orbit_eV_per_atom": -0.755, "band_gap_with_spin_orbit_eV": 0.0, "states_at_fermi_level_with_spin_orbit_per_eV_per_atom": 0.59, "dimensions_of_bonding": 3, "is_polar": false, "nearest_neighbours_Å": {"Ti–Rh": 2.65, "Ti–Re": 2.66}, "neighbours": {"Ti1": "8 Rh at 2.65 Å and 6 Ti (2 at 3.10 and 4 at 3.11 Å)", "Ti2": "4 Re at 2.66 Å, 4 Rh at 2.73 Å and 6 Ti (1 at 2.97, 1 at 3.10 and 4 at 3.11 Å)", "Re": "8 Ti at 2.66 Å, 2 Rh at 3.10 Å and 4 Re at 3.11 Å", "Rh": "8 Ti (4 at 2.65 and 4 at 2.73 Å), 5 Rh (1 at 2.97 and 4 at 3.11 Å) and 1 Re at 3.10 Å"}, "lowest_mixture_of_other_formulas": [{"formula": "Ti2ReRh", "space_group": "P4/mmm", "share_of_atoms": 0.667, "formation_energy_eV_per_atom": -0.753, "structure_is_from": "OQMD"}, {"formula": "TiRh", "space_group": "Cmcm", "share_of_atoms": 0.333, "formation_energy_eV_per_atom": -0.814, "structure_is_by_analogy": true}], "energy_above_that_mixture_meV_per_atom": 6}, "notes_on_the_results": {"notes": ["The relaxed crystal is itself among the listed phases, one from Alexandria.", "No lower state came from starting with parallel or opposed spins."]}, "run_times": {"relaxation_and_ground_state": ["The learned potential PET-MAD, first guess at the structure, which DFT may not use (6 atoms): 17 s on 4 vCPUs (AMD EPYC).", "Our DFT code, r²SCAN single point, 13 runs: from 5 s (6 atoms, 392 k-points, light settings) to 50 s (12 atoms, 192 k-points, spin-polarised, light settings) on 4 vCPUs, summing to 3.2 min.", "Our DFT code, r²SCAN relaxation, 2 runs (6 atoms): 13 s (432 k-points, 5 steps) and 19 s (968 k-points, 4 steps) on 4 vCPUs (Intel Xeon 6975P-C).", "Our DFT code, r²SCAN single point with band energies (6 atoms, 486 k-points, bands at 234 k-points): 15 s on 4 vCPUs (Intel Xeon 6975P-C).", "Our DFT code, r²SCAN single point with density of states (6 atoms, 200 k-points, 1,600-point k-mesh for the density of states): 12 s on 4 vCPUs (Intel Xeon Platinum 8488C).", "Our DFT code, r²SCAN+SOC single point with density of states (6 atoms, 200 k-points, 1,600-point k-mesh for the density of states): 57 s on 4 vCPUs (Intel Xeon Platinum 8259CL).", "Together these used 22 vCPU-minutes."]}}